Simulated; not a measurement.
{"material": "amorphous SiO₂/largely crystalline HfO₂ with an oxide layer of Ba, at 10.9×10¹⁴ cations/cm²", "family": "thinner and thicker dipole layers between amorphous silica and largely crystalline hafnia", "design": {"dopant": "Ba", "codopant": null, "share": 50, "cations": 12}, "added_cations_1e14_per_cm2": {"Ba": 10.88}, "method": "Learned potentials made this structure. NEP89 quenched the two films, and PET-MAD relaxed them, and then, with every mass set to 25 u, melted the middle of the stack at 5000 K, held it at 3200 K for 4.5 ps, cooled it to 1400 K in 9 ps and then to 100 K, and relaxed it. r²SCAN at 500 eV (PAW, Γ point, dipole correction) then relaxed it for up to 12 steps, towards 0.12 eV/Å. Atoms tagged 0 stayed where the potentials put them, and those tagged 2 moved as one body. The undoped stacks' and crystalline oxides' values were calculated beforehand in the DFT code, with the same PAW files. A threshold shift is the vacuum step of a blank, which is the same stack with a layer of HfO₂, less this stack's. The blank's layer has as many cations as this one. What HSE06 adds to the blank is taken from a blank with eight. No cell was tested for whether bonds still join the silica to the hafnia.", "check_against_measurements": "At this dose the method failed its check. With La, Al and Y, mean shifts from the blank were 0.37 V off, where predicting no shift gives 0.29, though the three came out in the measured order. From the stack with no layer, which wasn't the check's zero, they were 0.20 V off. The measured values were interpolated or scaled from other doses, and the other elements and quantities are unchecked at this one. No measured shift was compared for Ba.", "limits": "There is no silicon channel, gate metal or fixed charge, and the layer was put at the interface by hand. The potentials have no explicit long-range electrostatics. PET-MAD's energies favour large dipoles more than r²SCAN's do, so it probably exaggerates differences between layers. The slab's free faces can set its gap. The melt's height is fixed by an assumed volume for each oxide, which the added thickness mostly repeats.", "note": "This is one small glass. Its step scatters from glass to glass by 0.6 to 1.2 V, depending on the layer, so only the mean of many is a prediction. A state's shares are as the DFT code divides it among the atoms, and another division would give other shares.", "zero_of_the_shifts": "The blank only adds HfO₂ to HfO₂, which should shift nothing, yet its vacuum step lies 0.41 ± 0.05 V from that of the stack with no layer, for an unknown cause. So the zero of these shifts is unsure by about that much, and those from the blank were mostly more negative than the measured ones.", "threshold_shift_of_all_cells_V": {"mean": -1.905, "standard_error": 0.092, "cells": 128, "mean_from_the_stack_with_no_layer": -1.495}, "r2SCAN": {"vacuum_step_hafnia_less_silica_eV": -0.913, "slab_gap_eV": 3.978, "highest_filled_state_shares": {"O": 0.95, "Si": 0.03, "Hf": 0.0, "Ba": 0.02}, "lowest_empty_state_shares": {"O": 0.45, "Si": 0.0, "Hf": 0.55, "Ba": 0.01}, "threshold_shift_V": -0.184, "largest_force_left_eV_per_angstrom": 0.11, "dopants": {"Ba": {"effective_coordination_number": 5.67, "oxygen_bond_angstrom": 2.706, "share_of_its_oxygens_on_Si": 0.61, "share_of_its_oxygens_on_Hf": 0.44}}, "Si_O_Si_bridges": 39, "oxygens_on_one_Si": 18, "O_O_bonds": 0}, "structure_from_the_learned_potentials": {"cell_angstrom": [10.5, 10.5, 32.0], "elements": "O O Si O Si Si Si O O O O Si O O O O O O O Si O Si O Si O Si Si O O Si O Si O O O O O Si O O Si O Si Si O O Si O O O O Si Si O O O Si O Si O O O O O O O O Si O Si Si O O O O O Hf O O Hf Hf Hf O O Hf O O O O O Hf O O Hf Hf Hf Hf O O O O O Hf O Hf O O O Hf O O O O O O O Hf Hf Hf Hf Hf O Hf Hf O O O O O O Hf O O Hf O O O Hf O O Hf O O O O Ba Ba Ba O Ba O Ba O O Ba Ba O Ba Ba O O Ba Ba O Ba O O O", "tags": "101011100100100101101010100100100100001110111010000001001110011101100010112121111111211222211212121111211221211222221111112121111111211112211111111111111111111111111111", "positions_angstrom": [[3.612, 1.511, 10.284], [4.858, 1.587, 7.855], [4.924, 6.812, 9.743], [4.294, 5.002, 6.933], [9.202, 4.343, 12.832], [3.974, 1.03, 11.871], [0.993, 7.24, 16.844], [9.667, 4.363, 6.337], [8.791, 8.791, 8.481], [4.262, 9.911, 11.702], [9.619, 6.216, 8.001], [8.195, 3.984, 6.958], [2.637, 7.156, 12.437], [8.882, 0.385, 5.386], [7.023, 5.058, 6.602], [9.42, 6.014, 12.575], [2.601, 3.229, 6.121], [6.054, 8.722, 13.199], [8.223, 5.901, 10.289], [2.325, 1.642, 6.222], [10.009, 7.022, 17.515], [7.65, 1.052, 6.232], [6.718, 7.198, 15.278], [9.894, 7.629, 8.737], [3.29, 4.47, 12.796], [5.708, 5.776, 7.19], [1.197, 8.036, 6.461], [10.161, 0.59, 15.251], [0.794, 8.129, 8.059], [0.125, 5.529, 6.907], [8.465, 8.331, 11.703], [8.999, 10.402, 8.486], [2.305, 1.253, 7.825], [2.056, 8.182, 17.805], [0.942, 1.291, 5.479], [7.701, 0.554, 7.784], [5.988, 5.991, 8.777], [3.509, 1.893, 8.732], [5.671, 7.91, 10.648], [5.239, 1.792, 12.476], [3.654, 5.978, 12.397], [0.524, 9.231, 5.609], [5.698, 9.164, 11.665], [5.536, 7.506, 14.219], [8.66, 3.677, 11.338], [8.339, 3.732, 8.555], [10.033, 1.528, 16.528], [3.242, 3.494, 8.741], [4.696, 9.592, 7.298], [5.389, 7.23, 6.528], [7.774, 2.646, 6.179], [4.857, 0.524, 6.597], [4.173, 8.086, 7.206], [10.294, 7.426, 10.292], [3.883, 7.493, 8.699], [3.593, 0.827, 5.613], [9.011, 4.455, 9.884], [4.23, 7.994, 15.025], [9.097, 6.904, 11.255], [1.544, 5.079, 7.567], [6.196, 0.616, 5.698], [8.855, 0.113, 12.797], [0.066, 3.678, 13.284], [7.919, 4.133, 13.784], [0.556, 6.672, 5.84], [9.159, 0.167, 10.096], [4.229, 5.774, 10.78], [10.387, 0.167, 5.966], [2.803, 8.039, 6.345], [2.924, 4.26, 7.336], [8.407, 9.998, 11.418], [10.269, 0.291, 7.576], [4.988, 2.779, 23.475], [7.406, 2.752, 22.183], [6.064, 4.492, 24.79], [6.963, 10.447, 22.293], [1.79, 6.238, 25.767], [5.055, 6.254, 23.306], [1.845, 6.359, 19.993], [2.121, 6.092, 21.899], [5.885, 6.611, 20.508], [4.911, 2.242, 17.476], [8.687, 2.479, 16.485], [8.546, 7.787, 23.76], [9.475, 0.99, 25.545], [6.505, 0.885, 17.059], [0.386, 0.97, 22.563], [6.063, 0.992, 24.798], [8.261, 2.739, 25.892], [3.119, 7.99, 25.728], [6.952, 6.244, 24.172], [5.543, 3.661, 16.311], [2.1, 2.643, 20.623], [1.79, 9.736, 25.771], [4.058, 7.971, 23.878], [6.953, 2.741, 24.173], [0.987, 2.823, 22.198], [8.259, 6.234, 25.887], [7.405, 6.111, 22.126], [7.254, 6.094, 19.288], [9.475, 9.578, 21.687], [6.349, 8.545, 20.486], [9.476, 4.49, 25.532], [1.669, 5.75, 16.734], [7.879, 1.575, 18.329], [3.115, 0.988, 25.718], [0.038, 2.732, 24.829], [3.416, 7.722, 21.797], [6.953, 9.742, 24.175], [8.598, 4.658, 23.764], [2.636, 6.251, 23.96], [8.258, 9.736, 25.898], [0.037, 6.237, 24.831], [0.037, 9.736, 24.84], [6.062, 7.992, 24.799], [0.75, 4.485, 26.605], [4.116, 4.52, 23.938], [4.087, 1.006, 23.831], [5.718, 10.492, 20.649], [7.84, 4.218, 20.737], [4.223, 3.036, 20.613], [9.435, 5.539, 20.727], [9.475, 7.99, 25.541], [9.546, 6.154, 22.595], [3.117, 4.492, 25.717], [0.585, 7.461, 22.407], [4.28, 1.166, 21.656], [2.428, 9.694, 23.813], [9.701, 2.746, 21.084], [8.041, 3.458, 18.916], [2.893, 8.131, 19.679], [4.928, 9.705, 23.447], [0.749, 0.99, 26.614], [8.768, 0.98, 21.805], [4.135, 9.771, 19.446], [5.737, 4.417, 20.716], [0.644, 4.79, 22.574], [1.789, 2.737, 25.765], [0.748, 7.984, 26.612], [8.488, 1.021, 23.856], [0.846, 9.505, 22.307], [3.38, 4.491, 21.978], [3.638, 1.056, 16.639], [2.461, 2.652, 23.826], [0.809, 2.443, 16.913], [2.223, 9.166, 13.707], [7.421, 1.631, 14.328], [6.034, 4.034, 11.792], [1.51, 9.434, 20.485], [5.002, 9.266, 17.069], [5.114, 6.255, 13.222], [9.067, 8.709, 14.699], [7.794, 0.452, 19.983], [6.81, 10.199, 11.12], [7.839, 5.025, 16.525], [2.125, 2.857, 14.713], [4.469, 6.948, 19.117], [4.101, 5.722, 16.935], [1.577, 3.337, 11.172], [0.061, 4.51, 9.778], [9.65, 0.635, 17.912], [1.865, 0.801, 18.685], [8.945, 8.242, 19.533], [3.708, 3.384, 18.674], [0.554, 4.477, 18.756], [5.63, 1.768, 19.442], [2.62, 1.202, 12.703], [0.816, 8.005, 15.435]]}, "structure_after_r2SCAN": {"cell_angstrom": [10.5, 10.5, 32.0], "elements": "O O Si O Si Si Si O O O O Si O O O O O O O Si O Si O Si O Si Si O O Si O Si O O O O O Si O O Si O Si Si O O Si O O O O Si Si O O O Si O Si O O O O O O O O Si O Si Si O O O O O Hf O O Hf Hf Hf O O Hf O O O O O Hf O O Hf Hf Hf Hf O O O O O Hf O Hf O O O Hf O O O O O O O Hf Hf Hf Hf Hf O Hf Hf O O O O O O Hf O O Hf O O O Hf O O Hf O O O O Ba Ba Ba O Ba O Ba O O Ba Ba O Ba Ba O O Ba Ba O Ba O O O", "tags": "101011100100100101101010100100100100001110111010000001001110011101100010112121111111211222211212121111211221211222221111112121111111211112211111111111111111111111111111", "positions_angstrom": [[3.589, 1.508, 10.281], [4.858, 1.587, 7.855], [4.917, 6.812, 9.739], [4.294, 5.002, 6.933], [9.084, 4.329, 12.79], [3.894, 1.003, 11.883], [0.924, 6.784, 16.568], [9.667, 4.363, 6.337], [8.791, 8.791, 8.481], [4.191, 9.895, 11.696], [9.619, 6.216, 8.001], [8.195, 3.984, 6.958], [2.772, 7.332, 12.522], [8.882, 0.385, 5.386], [7.023, 5.058, 6.602], [9.275, 6.012, 12.547], [2.601, 3.229, 6.121], [5.955, 8.673, 13.195], [8.184, 5.919, 10.221], [2.325, 1.642, 6.222], [9.965, 6.511, 17.277], [7.65, 1.052, 6.232], [6.824, 7.08, 15.131], [9.894, 7.629, 8.737], [3.126, 4.537, 12.707], [5.708, 5.776, 7.19], [1.197, 8.036, 6.461], [9.975, 0.184, 15.253], [0.794, 8.129, 8.059], [0.125, 5.529, 6.907], [8.408, 8.342, 11.624], [8.999, 10.402, 8.486], [2.305, 1.253, 7.825], [1.945, 7.7, 17.571], [0.942, 1.291, 5.479], [7.701, 0.554, 7.784], [5.988, 5.991, 8.777], [3.509, 1.893, 8.732], [5.666, 7.91, 10.631], [5.164, 1.753, 12.492], [3.608, 6.029, 12.367], [0.524, 9.231, 5.609], [5.623, 9.15, 11.663], [5.553, 7.381, 14.186], [8.58, 3.689, 11.29], [8.339, 3.732, 8.555], [9.976, 1.219, 16.445], [3.242, 3.494, 8.741], [4.696, 9.592, 7.298], [5.389, 7.23, 6.528], [7.774, 2.646, 6.179], [4.857, 0.524, 6.597], [4.173, 8.086, 7.206], [10.271, 7.406, 10.292], [3.883, 7.493, 8.699], [3.593, 0.827, 5.613], [8.98, 4.476, 9.87], [4.314, 7.752, 15.148], [9.032, 6.905, 11.21], [1.544, 5.079, 7.567], [6.196, 0.616, 5.698], [8.787, 0.12, 12.755], [-0.036, 3.697, 13.236], [7.806, 4.061, 13.722], [0.556, 6.672, 5.84], [9.114, 0.19, 10.084], [4.185, 5.798, 10.756], [10.387, 0.167, 5.966], [2.803, 8.039, 6.345], [2.924, 4.26, 7.336], [8.334, 10.016, 11.384], [10.269, 0.291, 7.576], [4.693, 2.442, 23.312], [7.048, 2.31, 22.001], [5.765, 4.152, 24.591], [6.748, 10.034, 22.089], [1.49, 5.898, 25.568], [4.744, 5.931, 23.152], [1.579, 5.998, 19.804], [1.869, 5.744, 21.706], [5.902, 6.346, 20.064], [4.79, 1.851, 17.244], [8.7, 2.267, 16.438], [8.245, 7.421, 23.555], [9.175, 0.649, 25.345], [6.49, 0.621, 16.904], [0.2, 0.591, 22.282], [5.763, 0.651, 24.598], [7.961, 2.399, 25.692], [2.82, 7.65, 25.529], [6.653, 5.904, 23.972], [5.357, 3.271, 16.046], [1.851, 2.404, 20.394], [1.49, 9.395, 25.571], [3.75, 7.648, 23.685], [6.654, 2.4, 23.973], [0.753, 2.486, 21.99], [7.959, 5.893, 25.688], [7.096, 5.768, 21.88], [6.981, 6.196, 18.517], [9.261, 9.178, 21.507], [6.194, 8.303, 20.119], [9.177, 4.15, 25.332], [1.618, 5.297, 16.41], [7.801, 1.352, 18.2], [2.816, 0.647, 25.518], [-0.261, 2.391, 24.629], [2.976, 7.497, 21.665], [6.654, 9.401, 23.976], [8.299, 4.314, 23.528], [2.331, 5.896, 23.77], [7.959, 9.395, 25.698], [-0.262, 5.897, 24.632], [-0.263, 9.395, 24.641], [5.763, 7.651, 24.599], [0.45, 4.144, 26.405], [3.828, 4.19, 23.755], [3.796, 0.666, 23.634], [5.486, 10.202, 20.485], [7.647, 3.759, 20.712], [4.031, 2.769, 20.36], [9.104, 5.237, 20.498], [9.176, 7.65, 25.341], [9.264, 5.848, 22.375], [2.818, 4.151, 25.517], [0.305, 7.112, 22.208], [4.02, 0.893, 21.446], [2.149, 9.374, 23.624], [9.399, 2.416, 20.988], [7.822, 3.224, 18.817], [2.645, 7.763, 19.478], [4.648, 9.373, 23.198], [0.45, 0.65, 26.414], [8.56, 0.556, 21.629], [3.899, 9.396, 19.348], [5.61, 4.136, 20.339], [0.362, 4.458, 22.332], [1.489, 2.396, 25.566], [0.449, 7.644, 26.413], [8.212, 0.674, 23.654], [0.674, 9.119, 22.033], [3.19, 4.18, 21.758], [3.636, 0.514, 16.498], [2.163, 2.327, 23.616], [0.812, 2.074, 16.716], [2.39, 9.239, 14.11], [7.272, 1.5, 14.307], [5.922, 3.968, 11.735], [1.146, 9.044, 20.139], [5.294, 8.813, 17.215], [5.115, 6.152, 13.177], [9.046, 8.446, 14.404], [7.61, 0.182, 19.812], [6.733, 10.195, 11.115], [7.814, 4.894, 16.379], [2.009, 3.083, 14.672], [4.222, 6.565, 19.048], [4.064, 5.397, 16.818], [1.462, 3.211, 11.152], [0.033, 4.532, 9.796], [9.602, 0.422, 17.896], [1.844, 0.488, 18.517], [8.994, 8.032, 19.192], [3.543, 3.022, 18.412], [0.344, 4.122, 18.552], [5.402, 1.416, 19.255], [2.542, 1.201, 12.707], [0.745, 7.613, 15.207]]}, "run_times": ["melt and quench of 2 cells with the learned potential PET-MAD, 64 runs (168 atoms): 2,013 to 5,289 s each on 4 vCPUs (AMD EPYC, Intel Xeon).", "r²SCAN relaxation, 127 runs (168 atoms): 137 to 1,746 s each on 16 vCPUs (AMD EPYC, Intel Xeon).", "HSE06 single point, 4 runs (168 atoms): 495 to 1,125 s each on 16 vCPUs (AMD EPYC, Intel Xeon).", "r²SCAN relaxation (168 atoms): 643 s on 16 vCPUs (AMD EPYC)."]}